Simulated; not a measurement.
{"property": "formation energy and charge levels of a defect in a 2D semiconductor or insulator", "host": "monolayer ZrSe₂ (1T)", "formula": "ZrSe2", "defect": "an interstitial of Fe inside the layer", "symbol": "Fe_i", "series": ["Interstitials in monolayer ZrSe₂, with what is put in changing", "Monolayers with Fe as an interstitial, with the host changing"], "method": "Plane-wave PAW DFT in our DFT code, on a free-standing monolayer that repeats only in its plane, with no symmetry and no vibrations. r²SCAN+rVV10 made 79 rough relaxations in a cell of 36 sites at one k-point, from different sites, remade bonds, random moves and net spins, and from the lowest neutral shapes among 120 relaxations in a learned potential. The search had no starts from the learned potential PET-MAD. In 3,051 other cases its starts gave a neutral form over 0.1 eV (4% of a typical gap) below the other first starts' in 1.0%, and such a form of another defect in 2.4%. That test covered only neutral states. r²SCAN+rVV10 relaxed the lowest few at each charge in the main cell of 108 sites at Γ, and HSE06, which has no dispersion here, relaxed the lowest few of those, and each charge's shape at the next. r²SCAN+rVV10 also tried HSE06's lowest. rev-vdW-DF2 relaxed only r²SCAN+rVV10's lowest, or failing that HSE06's. Each of these three functionals has its own lattice, which is held. Forces were brought under 0.025 eV/Å. The charges from −2 to +2 were tried. The screened hybrid is a single point on HSE06's structure. It is r²SCAN with a share of exact exchange that follows the sheet's calculated screening, from 7% at short range to 100% at long range. Spin–orbit coupling is only in the values that name it, which are single points with any moment along the normal. Each listed charge's lowest state in the main cell was tested by our DFT code's search for lower electronic states. A charged cell is corrected to a lone defect by our own form of the dielectric-slab correction (after Komsa and others, Phys. Rev. X 4, 031044), with r²SCAN+rVV10's static polarisabilities and the far atoms' potentials.", "lab_check_and_known_error": "This kind missed its lab check for levels, sites and ionisation energies, and passed it for the type of doping. The levels were measured by tunnelling in Mo and W dichalcogenides on substrates, while these sheets are free, and are themselves uncertain by 0.1 to 0.35 eV. With spin–orbit shifts added, HSE06's one-electron levels missed 21 measured depths by 0.30 eV on average (14% of the gap, against a mark of 10%), mostly by being shallower, and ordered 87% of clearly different pairs rightly. Its charge transition levels missed 12 by 0.29 eV (15%), the screened hybrid's by 0.27 (14%), and both ordered only 55% rightly. HSE06 had the measured type of doping in 24 of 26 cases, and the site, shape or spin in 10 of 14, some of them measured on thicker crystals, and two hosts' ionisation energies missed by 3% on average. Before doubtful measurements were set aside those were 25 of 29, 10 of 15 and, for three hosts, 6%. No formation energy was checked against a measurement. In r²SCAN+rVV10, and mostly in Mo and W dichalcogenides, a cell about twice as large moved formation energies and levels by 0.02 eV on average (under 1% of the mean energy or gap), though a shallow carrier's can move by 0.2. In that functional VASP repeated 49 formation energies to 0.02 eV on average (0.7% of their mean size), and 99 levels to under 0.01 eV (0.3% of the gap). In 59 cases from across this kind, a search with three times the starts found an HSE06 state that was over 0.1 eV lower (4% of a typical gap) at 10 of 195 charges, by up to 0.85 eV, though at none in a Mo or W dichalcogenide.", "definitions": "A defect counts as named while its guests stay near their sites and no other atom leaves its own by most of a bond. Other defects of the same atoms, such as swaps, weren't searched in full. Charge transition levels are thermodynamic, between the lowest shapes and spins found at each charge, and include the weakly screened energy of charging a sheet in vacuum. Of the band gaps, only the screened hybrid's and G₀W₀'s have that energy too, so a level just beyond another method's edge (a negative depth) can be inside a free sheet's gap. The screened hybrid's depths can be a few tenths of an eV too large, as its gap is mostly wider than G₀W₀'s and lacks spin–orbit coupling. A substrate or a dielectric would narrow the gap, and make donors and acceptors shallower. A carrier spreads over the cell if its mean weight on the outer half of the atoms is over 60% of that on all. A charge that is only such a carrier isn't counted, and a method that doesn't hold a charge has no value for its levels. A defect that is positive at mid-gap acts as a donor, and one that is negative as an acceptor, while a neutral one may still be a deep trap. There two charges are given where a level lies within 0.1 eV, and a neutral defect's spread carrier counts as given up. The screening length is 2π times the in-plane polarisability. One-electron levels are Kohn–Sham eigenvalues above that method's valence band, aligned by the far atoms with no charge correction. They're among the ten bands on either side of the last filled one, less those that spread over the cell. Without spin or spin–orbit coupling each holds two electrons. HSE06's solid reservoirs have r²SCAN+rVV10's cells, which are scaled to its own minimum unless they hold layers, chains or molecules. In a limit that is rich in one of the host's elements, the monolayer sets the other's, and no further compound is considered. A method in which the monolayer is unstable against its elements has no such limits. Heights count from the bent sheet, and nearest atoms are in Å from the defect's middle, with z along the normal. Moments are Hirshfeld's. A small v is a vacancy.", "notes": ["The functionals differ over magnetic metals, and HSE06 suits them least, so formation energies from metallic Fe are less sure, though the levels don't rest on that. In HSE06, r²SCAN+rVV10 and rev-vdW-DF2 that metal has 2.9, 2.6 and 2.1 μB, and a cohesion of 3.3, 4.9 and 5.0 eV an atom.", "In HSE06 and r²SCAN+rVV10 neutral Fe_i is metastable, since the same atoms are lower as another defect, which is described at the end. No barrier between them was calculated, and no other neutral value is of that form.", "Fe_i(0) has another spin within 0.05 eV in HSE06, so its spin is undecided.", "Fe_i(0) has opposed moments in HSE06, which favours them, so it may be a broken-symmetry stand-in for the true spin state. Its largest moment is 3.0 μB there, and 2.8 in r²SCAN+rVV10.", "At the charge +2, HSE06 didn't hold a further hole at the defect, though a run held it with the same atoms as another defect.", "At the charge -1, HSE06 didn't hold a further electron at the defect.", "At the charge -2, r²SCAN+rVV10 didn't hold a further electron at the defect."], "host_values": {"lattice_constants_Å": {"HSE06": [3.792], "r²SCAN+rVV10": [3.793], "rev-vdW-DF2": [3.777]}, "bonds_in_HSE06_Å": {"Zr–Se": [2.69]}, "band_gap_eV": {"HSE06": 1.21, "screened hybrid": 1.82, "r²SCAN+rVV10": 0.84, "rev-vdW-DF2": 0.46, "r²SCAN+rVV10 with spin–orbit coupling": 0.69, "G₀W₀ from r²SCAN, on HSE06's structure": 1.74}, "valence_band_from_the_vacuum_eV": {"HSE06": -6.18, "screened hybrid": -6.5, "r²SCAN+rVV10": -5.99, "rev-vdW-DF2": -5.76, "r²SCAN+rVV10 with spin–orbit coupling": -5.83}, "static_screening_length_in_r²SCAN+rVV10_Å": 169.1, "carriers_trapped_by_the_perfect_sheet": {"about": "In the same cells and methods, the sheet with no defect was searched for a pair of holes or of electrons that traps itself, from joined atoms and broken bonds, and in HSE06 for a single carrier, from a few distortions. A positive depth means that they are lower trapped than in the band, and a negative one that the state is metastable. No barrier to trapping was calculated, and none of this was checked against a measurement.", "states": [{"carriers": "two holes", "structure_in_HSE06": "Of the host's atoms, these have drawn together: Se–Se from 3.79 to 2.39 Å. Of the host's atoms, these have drawn apart: Se–Zr from 2.69 to 3.69 Å (×2). The sheet bends by 0.3 Å across the cell.", "transition": "(+2/0)", "above_the_valence_band_eV": {"HSE06": -0.48, "screened hybrid": -0.25, "r²SCAN+rVV10": -0.73}}]}, "formation_energy_eV_per_formula_unit": {"HSE06": -4.71, "r²SCAN+rVV10": -4.49, "rev-vdW-DF2": -3.9}}, "formation_energy_when_neutral_eV": {"caution": "Some of these results are doubtful; see the notes after them.", "from bcc Fe": {"HSE06": 0.78, "r²SCAN+rVV10": 1.16, "rev-vdW-DF2": 1.15}, "notes_on_the_results": {"caution": ["A carrier spreads over the cell, so this value depends on the cell's size. In r²SCAN+rVV10 it moves by +0.09 eV from Γ to the zone's boundary. At the charge 0 the same atoms were 0.1 eV lower as another defect, in r²SCAN+rVV10, which isn't counted."]}}, "energy_released_as_the_free_neutral_atom_joins_the_sheet_eV": {"HSE06": 2.55, "r²SCAN+rVV10": 3.73, "rev-vdW-DF2": 3.88}, "charge_with_the_Fermi_level_at_mid_gap": {"HSE06": "+1", "screened hybrid": "+1", "r²SCAN+rVV10": "+1", "rev-vdW-DF2": "+1"}, "charges_stable_within_the_gap": {"HSE06": [1, 0], "screened hybrid": [1, 0]}, "charge_transition_levels": [{"transition": "(+1/0)", "caution": "Some of these results are doubtful; see the notes after them.", "from_the_vacuum_eV": {"HSE06": -5.2, "screened hybrid": -5.24, "r²SCAN+rVV10": -5.35, "rev-vdW-DF2": -5.48, "r²SCAN+rVV10 with spin–orbit coupling": -5.34}, "above_the_valence_band_eV": {"HSE06": 0.98, "screened hybrid": 1.26, "r²SCAN+rVV10": 0.64, "rev-vdW-DF2": 0.28, "r²SCAN+rVV10 with spin–orbit coupling": 0.49}, "below_the_conduction_band_eV": {"HSE06": 0.23, "screened hybrid": 0.56, "r²SCAN+rVV10": 0.2, "rev-vdW-DF2": 0.18, "r²SCAN+rVV10 with spin–orbit coupling": 0.2}, "notes_on_the_results": {"caution": ["A carrier spreads over the cell, so this is a shallow, band-like level whose depth is mostly set by the cell's size, above all in the screened hybrid. In r²SCAN+rVV10 it moves by +0.06 eV from Γ to the zone's boundary. At the charge 0 the same atoms were 0.1 eV lower as another defect, in r²SCAN+rVV10, which isn't counted."]}}], "agreement_of_the_methods": "HSE06, r²SCAN+rVV10 and rev-vdW-DF2 agree on the sign of the formation energy from the elements, and span 0.38 eV, or 33% of the largest. HSE06, screened hybrid, r²SCAN+rVV10 and rev-vdW-DF2 agree on its charge at mid-gap. From the vacuum, the 4 functionals' (+1/0) levels span 0.28 eV, or 23% of HSE06's gap.", "states": [{"charge": 1, "method": "HSE06", "net_spin_μB": 3, "structure": "One Fe lies 1.51 Å from the sheet's middle plane, in line with a site of Se on the sheet's far side along the normal, with 4 Se at 2.37 (×3) and 2.79 Å and 3 Zr at 2.79 Å. The sheet bends by 0.1 Å across the cell.", "largest_moments_μB": ["Fe 2.96", "Se 0.07", "Zr -0.06", "Zr -0.06", "Zr -0.06", "Se 0.05", "Se 0.05"], "Bader_charges_e": ["Fe +0.52"], "one_electron_levels_in_the_gap_eV": {"HSE06": [], "r²SCAN+rVV10 with spin–orbit coupling": []}, "charge_correction_eV": 0.43, "nearest_atoms": ["Fe 0.00 0.00 -1.64", "Se 2.05 -1.18 -1.76", "Se -2.05 -1.18 -1.76", "Se 0.00 2.37 -1.76", "Zr 2.04 1.18 -0.15", "Zr 0.00 -2.35 -0.15", "Zr -2.04 1.18 -0.15", "Se 0.00 0.00 1.15"]}, {"charge": 0, "method": "HSE06", "net_spin_μB": 2, "structure": "One Fe lies 1.48 Å from the sheet's middle plane, in line with a site of Se on the sheet's far side along the normal, with 4 Se at 2.37 (×3) and 2.78 Å and 3 Zr at 2.78 Å.", "largest_moments_μB": ["Fe 2.97", "Zr -0.10", "Zr -0.10", "Zr -0.10", "Se 0.05", "Se 0.05", "Se 0.05"], "Bader_charges_e": ["Fe +0.51"], "electrons_spread_over_the_cell": 1, "one_electron_levels_in_the_gap_eV": {"HSE06": [], "r²SCAN+rVV10 with spin–orbit coupling": []}, "nearest_atoms": ["Fe 0.00 0.00 -1.61", "Se 2.05 -1.18 -1.75", "Se -2.05 -1.18 -1.75", "Se 0.00 2.37 -1.75", "Zr 2.04 1.18 -0.13", "Zr 0.00 -2.35 -0.13", "Zr -2.04 1.18 -0.13", "Se 0.00 0.00 1.18"], "next_states_found": [{"higher_by_eV": {"HSE06": 0.02}, "net_spin_μB": 4, "structure": "One Fe lies 1.50 Å from the sheet's middle plane, in line with a site of Se on the sheet's far side along the normal, with 4 Se at 2.37 (×3) and 2.80 Å and 3 Zr at 2.78 Å."}]}], "the_same_neutral_atoms_as_another_defect": {"lower_by_eV": {"HSE06": 0.03, "r²SCAN+rVV10": 0.05}, "method": "HSE06", "net_spin_μB": 2, "structure": "One Fe lies 0.43 Å beyond the sheet's outer plane of atoms, in line with a site of Se on the sheet's far side along the normal, with 3 Se at 2.38 Å and 3 Zr at 2.88 Å."}, "run_times": ["r²SCAN+rVV10 single point in our DFT code (36 atoms): 15 s on 4 vCPUs (AMD EPYC).", "r²SCAN+rVV10 rough relaxations of the search, up to eight in turn, in our DFT code, 17 runs (37 atoms): 137 to 3,393 s each on 4 vCPUs (AMD EPYC 9755).", "relaxations with a learned potential, and not DFT (37 atoms): 2 s on one shared H100.", "r²SCAN+rVV10 single point in our DFT code, 4 runs (108 to 109 atoms): 99 to 318 s each on 16 vCPUs (AMD EPYC, AMD EPYC 9755, Intel Xeon 6975P-C).", "r²SCAN+rVV10 relaxation in our DFT code, 8 runs (109 atoms): 366 to 757 s each on 16 vCPUs (AMD EPYC 9755, Intel Xeon 6975P-C).", "HSE06 single point in our DFT code (108 atoms): 16 s on one H200.", "HSE06 relaxation in our DFT code, 7 runs (109 atoms): 21 to 38 s each on one H100.", "r²SCAN+rVV10 search for a lower electronic state in our DFT code, 3 runs (109 atoms): 978 to 1,254 s each on 16 vCPUs (AMD EPYC 9755, Intel Xeon Platinum 8375C).", "HSE06 search for a lower electronic state in our DFT code, 3 runs (109 atoms): 50 to 129 s each on one H100.", "screened hybrid single point in our DFT code (108 atoms): 40 s on one H200.", "screened hybrid single point with a search for a lower electronic state in our DFT code, 2 runs (109 atoms): 171 to 246 s each on one H100.", "rev-vdW-DF2 single point in our DFT code (108 atoms): 57 s on 16 vCPUs (AMD EPYC).", "rev-vdW-DF2 relaxation with a search for a lower electronic state in our DFT code, 2 runs (109 atoms): 416 to 491 s each on 16 vCPUs (AMD EPYC 9755, Intel Xeon 6975P-C).", "r²SCAN+rVV10 spin–orbit single point in our DFT code (108 atoms): 14 s on one H200.", "r²SCAN+rVV10 spin–orbit single point with a search for a lower electronic state in our DFT code, 2 runs (109 atoms): 48 to 168 s each on one H100."]}